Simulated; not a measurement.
{"formula": "Ba2YCu3O7", "space_group": "Pmmm", "property": "the elastic constants, and the bulk, shear and Young's moduli", "method": {"name": "small strains, starting from the crystal as relaxed in optB86b-vdW", "program": "VASP 6.6.1", "run_in": "optB86b-vdW", "as_run": ["VASP strained the relaxed crystal, in optB86b-vdW."], "by_quantity": ["bulk modulus: optB86b-vdW, Hill's mean"], "in_general": "The cell is strained slightly along each independent direction, its atoms are relaxed, and the elastic constants are read from the stresses, in the ground state's own method and magnetic order. The moduli are Hill's means for a dense polycrystal at 0 K. They say how a perfect crystal gives at first, and nothing of when it yields or breaks. Our DFT code, VASP or ABINIT gives the forces and stresses, and our own scripts fit the constants to them. Outside our DFT code they also relax the atoms, and they correct VASP's stress for its cutoff."}, "notes": ["VASP strained the relaxed crystal, in optB86b-vdW."], "values": {"bulk_modulus_in_GPa": 125, "shear_modulus_in_GPa": 61, "Young's_modulus_in_GPa": 157}, "structure": {"cell": {"a": 3.808, "b": 3.898, "c": 11.595}, "sites": [["Ba", "2q", 0, 0, 0.3187], ["Y", "1a", 0, 0, 0], ["Cu", "1h", 0.5, 0.5, 0.5], ["Cu", "2t", 0.5, 0.5, 0.1475], ["O", "1d", 0.5, 0, 0.5], ["O", "2r", 0, 0.5, 0.1213], ["O", "2s", 0.5, 0, 0.1229], ["O", "2t", 0.5, 0.5, 0.3384]], "relaxed_in": "optB86b-vdW", "starting_structure": "a measured one from the Crystallography Open Database"}, "notes_on_the_results": {"notes": ["Elastic constants in GPa (atoms relaxed under strains of about 2%, x along a and y in the plane of a and b): C₁₁ = 229, C₁₂ = 125, C₁₃ = 71.3, C₂₂ = 244, C₂₃ = 66.1, C₃₃ = 167, C₄₄ = 53.8, C₅₅ = 45.4, C₆₆ = 87.7.", "A polycrystal, by Hill's mean: bulk modulus 125 GPa, shear modulus 60.7 GPa, Young's modulus 157 GPa, Poisson's ratio 0.29."]}, "run_times": {"this_calculation": ["The learned potential PET-OMat, finite-difference Hessian to precondition DFT's relaxation, 6 runs (13 atoms): 10 to 12 s each on 4 vCPUs (AMD EPYC), summing to 69 s.", "VASP, optB86b-vdW relaxation in a fixed cell for the elastic constants, 6 runs (13 atoms, 1,125 k-points, 3 steps): 24 to 44 min each on 16 vCPUs, summing to 3.5 h.", "Together these used 57 vCPU-hours."]}}